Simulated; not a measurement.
{"step": "Ga• + H₂O → Ga–OH + H", "site": "a dangling bond on Ga, backed by two As and one O", "place": "0.5 Å into the In₀.₅Ga₀.₅As from interface 2, the lower cation-terminated (001) face of In₀.₅Ga₀.₅As under Al₂O₃", "stack": "Al₂O₃ on cation-terminated In₀.₅Ga₀.₅As(001)", "series": ["a molecule that passivates one dangling bond and frees an H atom (at H122, a dangling bond on Ga, backed by two As and one O) in a stack of Al₂O₃ on cation-terminated In₀.₅Ga₀.₅As(001), by the molecule", "the step X• + H₂O → X–OH + H (X is the site's own atom), at the dangling bonds in a stack of Al₂O₃ on cation-terminated In₀.₅Ga₀.₅As(001)"], "model": "The clean cell has 262 atoms and is 11.8 × 11.7 Å in the plane. It repeats 19 Å of In₀.₅Ga₀.₅As and 13 Å of amorphous Al₂O₃, with no vacuum. The cell is a periodic stack of 19 Å of In₀.₅Ga₀.₅As(001), at its own r²SCAN lattice in the plane, and 13 Å of amorphous Al₂O₃, of about 3.2 g/cm³. The alloy is ordered, with In and Ga in alternate planes that are normal to the interface. The channel's two faces have 19 In–O, 14 Ga–O and 2 Ga–H bonds. The film has just enough oxygen to close every shell. The learned potentials NEP89 and PET-MAD melted the film and cooled it over about 140 ps, with restraints that kept the faces' chosen bonds, the layers and a small dipole, and kept it from crystallising. It was chosen from several such quenches for a clean gap and a weak field in the channel, in r²SCAN. r²SCAN made and undid 12 defects in it, to let it settle, and relaxed its atoms and its period. A real interface has many local structures, and this is only one model. The disorder of so small a cell leaves a built-in field of about 0.5 V/nm in the film, in HSE06, which shifts its levels with depth.", "method": "Plane-wave PAW DFT in our DFT code, with waves that fade out about a cutoff of 510 eV and end at 561, the one k-point (¼, ¼, ¼) and 0.01 eV of Gaussian smearing. A model of springs sketched routes for this step, with its possible partners and the sides from which they meet. A learned potential followed those, and proposed 4 routes. The meta-GGA r²SCAN took a single point at each one's top, and relaxed the ends of each, with all atoms free in a fixed lattice. It ran a climbing-image nudged elastic band of five inner images on 1 of them. The screened hybrid HSE06 then relaxed that route's ends and band again. The values in the double range-separated hybrid HISS and the long-range corrected hybrid LC-ωPBE are single points on HSE06's structures. The values in r²SCAN+rVV10 and the GGA RPBE are single points on r²SCAN's structures. The periodic images of each stage's fitted dipole are removed by this study's own model of layered dielectrics. Every functional's start, top and end were solved with a search for lower electronic states. This is one step at one site of one model, and another mechanism can be lower. The energies have no vibrations, tunnelling or temperature.", "known_errors": "Against 10 measured activation energies of H₂'s reaction with dangling bonds and of the H's loss, with zero-point terms, HSE06 was 0.35 eV off on average (16% of their size). That missed our marks, but beat predicting no change between like cases. The others' mean misses were: HISS 0.36 eV (17%), r²SCAN 0.39 eV (18%). At the Si and Ge of a channel, its barriers counted from H₂ in the gas were on average 0.33 eV too low (21%), and its energies to free an H atom 0.48 eV too high (18%). Some of the measured barriers count from H₂ dissolved in the oxide, which could move that first error by 0.1 eV (6%) either way. Those are all in Si, SiGe, SiC or SiO₂, and no other material's, passivant's or step's energy was checked. In 162 cases drawn at random, a wider search from another seed found a top over 0.1 eV lower in r²SCAN for 11, by up to 1.05 eV (65% of its barrier). In 124 cases, VASP's r²SCAN barrier on the same structures differed by 0.01 eV on average (0.9%). A site alone was relaxed once from the clean stack's structure, with no search for lower forms. ", "notes": ["In HSE06 and r²SCAN the H that is given off ends bonded to In5, and not as a free atom.", "In r²SCAN another route's start, with the reactants placed otherwise, lies 0.08 eV under this one's, so the barrier from there is that much higher.", "In r²SCAN another route's end, with the products placed otherwise, lies 0.58 eV under this one's, so the barrier from there is that much higher.", "In HSE06, HISS, LC-ωPBE, r²SCAN and r²SCAN+rVV10 the start has spin or a change of bonds elsewhere in the stack. Its energy then depends on this thin cell, so no barrier or reaction energy uses it.", "In RPBE the start has an electron in the stack's own bands, or on atoms further from the site. Its energy then may depend on this thin cell, so no barrier or reaction energy uses it."], "conventions": "The reaction energy is the end's less the start's. Each is this route's own local minimum, with the reactants or the products side by side, and their lowest form can lie well under it. Atoms keep their numbers in the clean stack, but for added ones and the site's own H, which follow those, and z runs across the layers. Each near atom is given in one periodic image, so a bond may cross the cell's edge. An IAO charge is an atom's charge in our DFT code's intrinsic atomic orbitals.", "bonds_in_HSE06": {"broken": ["In5–As13", "In5–O263", "O263–H265"], "formed": ["Ga2–O263", "In5–H265", "Al258–O263"]}, "reverse_barrier_eV": {"HSE06": 0.31, "HISS": 0.37, "LC-ωPBE": 0.51, "r²SCAN": 0.25, "r²SCAN+rVV10": 0.25, "RPBE": 0.21}, "eV over the neutral dangling bond alone and H₂O in the gas": {"top": {"HSE06": 0.77, "HISS": 0.65, "LC-ωPBE": 0.54, "r²SCAN": 0.38, "r²SCAN+rVV10": 0.16, "RPBE": 1.3}, "end": {"HSE06": 0.46, "HISS": 0.28, "LC-ωPBE": 0.02, "r²SCAN": 0.13, "r²SCAN+rVV10": -0.09, "RPBE": 1.09}}, "paths": {"HSE06": {"distance_along_it_angstrom": [0.0, 0.99, 2.26, 3.74, 4.6, 5.61, 6.98], "uncorrected_energy_eV": [0.0, 0.12, 0.16, 0.17, 0.48, 1.55, 1.25], "lengths_angstrom": {"Ga2–O263": [3.0, 2.28, 2.28, 2.2, 2.15, 1.9, 1.87], "In5–As13": [2.6, 2.6, 2.6, 2.6, 2.61, 2.67, 3.01], "In5–O263": [2.41, 3.09, 3.12, 3.31, 3.52, 3.52, 3.39], "In5–H265": [2.77, 3.0, 3.0, 2.83, 2.62, 1.88, 1.78], "Al258–O263": [3.11, 3.01, 3.1, 2.94, 2.57, 2.08, 1.98], "O263–H265": [0.97, 0.97, 0.98, 0.96, 0.96, 1.9, 2.69]}}, "r²SCAN": {"distance_along_it_angstrom": [0.0, 1.37, 1.62, 2.37, 3.59, 4.58, 6.01], "uncorrected_energy_eV": [0.0, 0.25, 0.21, 0.09, 0.48, 1.35, 1.11], "lengths_angstrom": {"Ga2–O263": [3.01, 2.18, 2.22, 2.28, 2.15, 1.9, 1.88], "In5–As13": [2.61, 2.61, 2.6, 2.6, 2.61, 2.68, 2.95], "In5–O263": [2.4, 3.39, 3.29, 3.07, 3.52, 3.53, 3.36], "In5–H265": [2.76, 2.67, 2.68, 2.89, 2.61, 1.85, 1.78], "Al258–O263": [3.1, 2.98, 3.0, 2.97, 2.53, 2.07, 1.98], "O263–H265": [0.97, 0.96, 0.97, 0.97, 0.97, 1.9, 2.65]}}}, "hydrogen's_vibrations_in_r²SCAN": {"moving_atoms_with_all_others_held": ["H265"], "harmonic_modes_per_cm": {"start": [574, 1044, 3582], "top": ["229i", 394, 1107], "end": [399, 612, 1454]}, "zero_point_energy_to_add_eV": {"barrier": {"H": -0.229, "D": -0.162}, "reverse_barrier": {"H": -0.06, "D": -0.042}, "reaction_energy": {"H": -0.17, "D": -0.12}}}, "rates": {"about": "Estimates as (kT/h) exp(−barrier/kT), with any zero-point term above, and with no entropy or tunnelling. They are for atoms that already lie as at that end, so the supply of a reactant isn't in them. A barrier under 0.15 eV has none, nor has a path with no top between its ends, or an end that is held or that lies over a dip. The isotope ratio is from the harmonic partition functions of the modes above. An error of 0.1 eV is a factor of 18 at 125 °C, and of 6 at 400 °C.", "reverse at 125 °C": {"log10_per_second": {"HSE06": 9.8, "HISS": 9.0, "LC-ωPBE": 7.2, "r²SCAN": 10.5, "r²SCAN+rVV10": 10.5}, "spread_in_decades": 3.3, "rate_over_that_with_D_for_every_moving_H": 1.8}, "reverse at 400 °C": {"log10_per_second": {"HSE06": 11.3, "HISS": 10.8, "LC-ωPBE": 9.8, "r²SCAN": 11.7, "r²SCAN+rVV10": 11.7}, "spread_in_decades": 1.9, "rate_over_that_with_D_for_every_moving_H": 1.6}}, "electrons_in_HSE06": {"gap of In₀.₅Ga₀.₅As, eV": 0.52, "start": {"iao_charges": {"O263": -0.68, "H264": 0.38, "H265": 0.39, "Ga2": 0.58}, "hirshfeld_spins": {"In7": 0.31, "As15": 0.12, "O117": 0.08, "As10": 0.07}}, "top": {"iao_charges": {"O263": -0.68, "H264": 0.39, "H265": 0.01, "Ga2": 0.7}, "hirshfeld_spins": {"H265": 0.31, "As13": 0.16, "O263": 0.12, "In5": 0.11}, "localised orbitals over the valence edge of In₀.₅Ga₀.₅As": [{"eV": 0.47, "spin": "down", "filling": 0.0, "largest_shares": {"H265": 0.32, "As13": 0.15, "As12": 0.09, "O263": 0.08}}]}, "end": {"iao_charges": {"O263": -0.73, "H264": 0.38, "H265": -0.15, "Ga2": 0.72}, "hirshfeld_spins": {"As13": 0.51, "H265": 0.12, "In5": 0.08}, "localised orbitals over the valence edge of In₀.₅Ga₀.₅As": [{"eV": 0.75, "spin": "down", "filling": 0.0, "largest_shares": {"As13": 0.39, "H265": 0.14}}]}}, "ends_in_HSE06": {"start": [{"atom": "O263", "bonds_angstrom": {"H265": 0.966, "H264": 1.001, "In5": 2.41}, "bond_angles_degrees": [99.8, 101.3, 104.9]}, {"atom": "H264", "bonds_angstrom": {"O263": 1.001}}, {"atom": "H265", "bonds_angstrom": {"O263": 0.966}}, {"atom": "Ga2", "bonds_angstrom": {"O118": 1.81, "As9": 2.432, "As10": 2.449}, "bond_angles_degrees": [104.0, 123.6, 130.0]}], "end": [{"atom": "O263", "bonds_angstrom": {"H264": 0.96, "Ga2": 1.874, "Al258": 1.982}, "bond_angles_degrees": [113.0, 116.0, 123.0]}, {"atom": "H264", "bonds_angstrom": {"O263": 0.96}}, {"atom": "H265", "bonds_angstrom": {"In5": 1.778}}, {"atom": "Ga2", "bonds_angstrom": {"O118": 1.839, "O263": 1.874, "As9": 2.452, "As10": 2.564}, "bond_angles_degrees": [101.1, 102.1, 102.5, 112.0, 115.1, 122.5]}]}, "near_atoms_in_HSE06_angstrom": {"start": {"H265": [-1.16, -0.26, -0.5], "In5": [1.3, -1.4, 0.04], "O263": [-0.34, 0.22, -0.66], "H264": [-0.21, 0.19, -1.65], "Ga2": [-2.45, 2.1, 0.36], "O125": [1.29, -1.83, -2.01], "As13": [2.83, 0.32, 1.26], "As12": [-0.38, -2.62, 1.62], "In21": [1.07, 1.82, 2.59], "As10": [-0.52, 3.4, 1.12], "O262": [-0.29, -0.01, -3.28], "As9": [-3.27, 0.11, 1.49], "O236": [-1.52, -1.96, -2.73], "Al258": [-2.17, -0.18, -3.14], "Al190": [0.21, -1.81, -3.49], "O120": [3.06, -2.64, -0.28], "O121": [-3.42, 0.04, -1.87], "O117": [3.29, 2.57, -1.52], "O153": [1.1, 2.46, -3.37], "O119": [-3.07, -3.01, -0.58], "Al142": [-0.33, 1.55, -4.1], "O249": [-2.09, 1.68, -3.62], "Ga6": [4.33, 1.6, -0.31], "In1": [-4.43, -1.43, -0.35], "O118": [-3.81, 2.58, -0.73], "Al197": [-4.56, 1.41, -1.8], "Ga20": [-1.86, 4.59, 2.85], "In17": [-4.87, 1.74, 2.83]}, "top, those over 0.1 Å from the start": {"H265": [0.0, 0.0, 0.0], "O263": [-1.23, 0.79, -1.22], "H264": [-0.43, 1.22, -1.52], "Ga2": [-2.28, 1.81, -0.01], "In21": [1.12, 1.69, 2.66], "As10": [-0.43, 3.18, 1.09], "O262": [-0.26, 0.01, -3.48], "O236": [-1.47, -1.9, -2.65], "Al258": [-2.07, -0.06, -2.92], "O121": [-3.6, 0.01, -1.91], "O117": [3.04, 2.65, -1.38], "O153": [0.99, 2.54, -3.33], "Ga20": [-1.75, 4.53, 2.76], "In17": [-4.83, 1.68, 2.76]}, "end, those over 0.1 Å from the start": {"H265": [1.14, 0.34, -0.14], "In5": [1.11, -1.43, -0.09], "O263": [-1.31, 0.65, -1.23], "H264": [-0.37, 0.83, -1.29], "Ga2": [-2.27, 1.74, -0.04], "O125": [1.24, -1.89, -2.09], "As13": [3.01, 0.33, 1.43], "In21": [1.12, 1.71, 2.7], "As10": [-0.43, 3.12, 1.07], "O262": [-0.26, -0.01, -3.49], "Al258": [-2.08, -0.07, -2.91], "Al190": [0.16, -1.74, -3.56], "O120": [2.97, -2.58, -0.28], "O121": [-3.64, -0.01, -1.94], "O117": [3.05, 2.63, -1.38], "O153": [1.02, 2.52, -3.35], "Al197": [-4.66, 1.42, -1.82], "Ga20": [-1.73, 4.52, 2.74]}}, "run_times": ["r²SCAN relaxation in our DFT code (262 atoms): 176 s on 16 vCPUs (AMD EPYC).", "r²SCAN single point with a search for lower states in our DFT code, 5 runs (261 to 264 atoms): 114 to 455 s each on 32 vCPUs (AMD EPYC, Intel Xeon).", "sketches of the reaction's routes from a model of springs: 8 s on 2 vCPUs (AMD EPYC).", "searches for saddles and their ends with a learned potential, and not DFT (264 atoms): 60 s on one shared H100.", "r²SCAN single point in our DFT code, 4 runs (264 atoms): 126 to 375 s each on 16 vCPUs (AMD EPYC, Intel Xeon).", "r²SCAN relaxation of a reaction's end in our DFT code, 9 runs (261 to 264 atoms): 297 to 1,031 s each on 16 vCPUs (AMD EPYC, Intel Xeon).", "r²SCAN elastic band in our DFT code (264 atoms): 2,343 s on 32 vCPUs (AMD EPYC).", "HSE06 relaxation in our DFT code (262 atoms): 330 s on 32 vCPUs (AMD EPYC).", "HSE06 single point with a search for lower states in our DFT code, 5 runs (261 to 264 atoms): 55 to 71 s each on one H200.", "HSE06 relaxation of a reaction's end in our DFT code, 3 runs (261 to 264 atoms): 33 to 35 s each on one H200.", "HSE06 elastic band in our DFT code (264 atoms): 521 s on one H200.", "HISS single point with a search for lower states in our DFT code, 4 runs (261 to 264 atoms): 66 to 87 s each on one H200.", "HISS single point with a search for lower states in our DFT code (262 atoms): 74 s on one H100.", "RPBE single point with a search for lower states in our DFT code, 5 runs (261 to 264 atoms): 92 to 377 s each on 32 vCPUs (AMD EPYC, Intel Xeon).", "r²SCAN+rVV10 single point with a search for lower states in our DFT code, 5 runs (261 to 264 atoms): 99 to 302 s each on 32 vCPUs (AMD EPYC, Intel Xeon).", "LC-ωPBE single point with a search for lower states in our DFT code, 5 runs (261 to 264 atoms): 111 to 179 s each on one H200.", "r²SCAN displacements of hydrogen in our DFT code, 3 runs (264 atoms): 809 to 1,110 s each on 16 vCPUs (AMD EPYC, Intel Xeon)."]}